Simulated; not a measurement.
{"formula": "Ba4MgPu3O12", "space_group": "C2/m", "property": "effective masses", "method": {"name": "r²SCAN without spin–orbit coupling or phonons, as the bare bands' conductivity masses, averaged over each edge's carriers at 300 K", "program": "The DFT code and BoltzTraP2 26.3.1"}, "notes": ["A carrier's mass is the harmonic mean over directions.", "The distance to the next band is the least at one k-point, among the states within 0.1 eV of the edge.", "The moments are held in their order, which a real crystal may have lost at 300 K. Another order, even of nearly the same energy, can halve or double a heavy mass.", "Values are capped at 50 mₑ. A heavier mass is only rough, and the interpolation's noise can make it far too light.", "The calculated cell is nearly 8 copies of a smaller one. That folds the bands, so the next band can be the same one, brought from another wavevector.", "In reality an actinide's 5f bands are much changed by spin–orbit coupling and by correlation, which are left out, so the figures for any edge that is made of them are only a rough guide.", "The remaining notes are on the crystal's structure and ground state.", "A partly filled 5f shell has several states in r²SCAN, and a calculation can end in one that is up to 0.1 eV per atom above the lowest, with another gap and another ranking of the magnetic orders. An order of the 5f electrons can distort a crystal far more here than it really does: in our tests it strained a cubic one by 3.5%.", "r²SCAN puts the filled 5f levels of plutonium too high and the empty ones too low, so the real gap may be much wider than r²SCAN's, as it was by 1.5 to 2 eV in our tests of three dioxides.", "With spin–orbit coupling a gap in r²SCAN is usually too narrow, so it needn't be nearer the real one than the gap without.", "r²SCAN can choose the wrong magnetic order, or give one to a crystal that really has none."], "caution": "Some of these results are doubtful; see the notes after them.", "values": {"electron_mass_mₑ": "over 50", "electron_masses_by_direction_mₑ": {"along b": "over 50", "normal to the ab plane": "over 50", "along a": "over 50"}, "electron_density_of_states_mass_mₑ": 29, "effective_density_of_conduction_states_at_300_K_per_cm3": 3.9e+21, "distance_to_the_next_conduction_band_of_its_spin_eV": 0.0, "hole_mass_mₑ": "over 50", "hole_masses_by_direction_mₑ": {"along a": "over 50", "along b": "over 50", "normal to the ab plane": "over 50"}, "hole_density_of_states_mass_mₑ": 23, "effective_density_of_valence_states_at_300_K_per_cm3": 2.7e+21, "distance_to_the_next_valence_band_of_its_spin_eV": 0.01}, "structure": {"cell": {"a": 8.569, "b": 12.228, "c": 7.43, "beta": 125.18}, "sites": [["Ba", "2a", 0, 0, 0], ["Ba", "2b", 0, 0.5, 0], ["Ba", "4f", 0.25, 0.25, 0.5], ["Mg", "2c", 0, 0, 0.5], ["Pu", "2d", 0, 0.5, 0.5], ["Pu", "4e", 0.25, 0.25, 0], ["O", "4g", 0, 0.2761, 0], ["O", "4i", 0.269, 0, 0.5389], ["O", "8j", 0.1076, 0.1302, 0.7575], ["O", "8j", 0.154, 0.3716, 0.7535]], "relaxed_in": "r²SCAN", "starting_structure": "a calculated one from the Alexandria database"}, "ground_state": {"method": "r²SCAN", "program": "dft", "energy_above_hull_meV_per_atom": 19, "magnetic_order": "antiferromagnetic"}, "notes_on_the_results": {"notes": ["Electrons: 91 mₑ along b, 100 normal to the ab plane and 13000 along a, with a harmonic mean of 140. Their density-of-states mass, with all bands and valleys, is 29.0 mₑ. Two bands of one spin meet at the edge, to within 5 meV.", "Holes: 130 mₑ along a, 160 along b and 220 normal to the ab plane, with a harmonic mean of 160. Their density-of-states mass, with all bands and valleys, is 22.7 mₑ. At the edge's own wavevector, the next band of its spin lies 0.05 eV lower. Among the states within 0.1 eV of the edge, that vertical distance falls to about 0.01 eV.", "The gap of these bands, 0.65 eV, is well under HSE06's, 2.30, so their edges may be other states than the real ones, or have other shapes.", "The remaining notes are on the crystal's structure and ground state.", "The crystal's relaxation began in space group Im-3m with 20 atoms in the primitive cell, and didn't keep that symmetry.", "The ground state's moments on plutonium are the spins alone, without the orbital moments that spin–orbit coupling brings. The real moments on plutonium, and their order, may be quite different, or they may vanish.", "The ground state's band edges weren't searched for again with spin–orbit coupling, so its gap with that may be too wide."], "on_the_method": {"known_error": "We have no test on magnets or on bands as narrow as its electrons' and holes', whose masses depend strongly on the functional, and whose real carriers often hop as small polarons."}}, "run_times": {"this_property": ["r²SCAN single point with band energies, 7 runs (40 atoms, 54 k-points, spin-polarised): from 3.0 min (bands at 1 k-point) to 17 min (bands at 160 k-points) on 16 vCPUs (Intel Xeon), summing to 53 min.", "BoltzTraP2, band interpolation and Boltzmann transport (40 atoms, 16 bands, 47 irreducible k-points): 3 s on 4 vCPUs (AMD EPYC).", "Together these used 14 vCPU-hours."]}}